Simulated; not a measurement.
{"formula": "VAlB4", "space_group": "Immm", "property": "magnetic moments under pressure", "method": {"name": "r²SCAN, from cells of slightly less and more volume with the shape and atoms relaxed, at 0 K", "program": "dft", "known_error": "In our tests of r²SCAN on three strongly magnetic metals, the net moment's fall with pressure was within 12% of the measured one in two of them, but three times too small in YFe₂, and in 29 crystals whose d ln m/d ln V was 1 or more, another meta-GGA found no magnetic order in half, and typically differed by a factor of two in the rest."}, "notes": ["The remaining notes are on the crystal's structure and ground state.", "r²SCAN can give a metal moments that are too large, or that the real one lacks, and can choose the wrong order."], "structure": {"cell": {"a": 2.958, "b": 5.122, "c": 6.447}, "sites": [["V", "2a", 0, 0, 0], ["Al", "2c", 0.5, 0.5, 0], ["B", "8l", 0, 0.3348, 0.2485]], "relaxed_in": "r²SCAN", "starting_structure": "a calculated one from the Alexandria database"}, "values": {"log_moment_slope_with_log_volume": 4.32, "hydrostatic_bulk_modulus_GPa": 212}, "ground_state": {"method": "r²SCAN", "program": "dft", "energy_above_hull_meV_per_atom": 22, "magnetic_order": "antiferromagnetic"}, "notes_on_the_results": {"notes": ["With 2% less and more volume (steps of 0.02 in ln V), and the shape and atoms relaxed, in the same magnetic order, the pressure changes by +4.41 and −4.07 GPa, which is a bulk modulus of 212 GPa. Each 1% of volume changes a by 0.27%, b by 0.25% and c by 0.48%.", "The integral of the spin density's size, which is 0.20 μB per atom, changes by −8.79% when squeezed and by +8.50% when stretched, so d ln m/d ln V is 4.32."]}, "run_times": {"this_property": ["r²SCAN relaxation in a fixed cell, 7 runs (12 atoms, 972 k-points, spin-polarised): from 10 s to 21 s (both of those: 3 steps) on 16 vCPUs, summing to 1.8 min."]}}